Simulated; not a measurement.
{"formula": "HfGa3", "space_group": "I4/mmm", "property": "surface energy and work function", "of": {"face": "(0 0 1)", "terminations": ["HfGa, with 2 Ga at 2.26 Å beneath it as cut", "2 Ga, with HfGa at 2.25 Å beneath it as cut"]}, "method": {"name": "r²SCAN on a slab", "program": "dft", "known_error": "In our r²SCAN tests, work functions were 0.2 eV too low on average and up to 0.7 (37 faces of 16 crystals), and five elements' mean surface energies within 21% of measurement; compounds' are untested."}, "notes": ["The surface stress is rough: in our test on one face of a metal, it went from 0.8 to 1.9 N/m with the mesh and the thickness.", "The cut breaks 26.9 Ga–Ga (2.97 Å) and 26.9 Hf–Ga (2.97 Å) bonds per nm², for the two new faces together.", "The slab's two sides differ, so its energy and stress are their means, and any pair of numbers is in the order of the terminations.", "The slab is bare and stoichiometric. A learned potential (PET-OMat) chose its cut and starting positions, from which r²SCAN relaxed it, with its middle held. A reconstruction may have been missed, and no other thickness was tried.", "The values leave out spin–orbit coupling."], "values": {"mean_surface_energy_J_per_m2": 1.6, "work_function_eV": [4.25, 4.65], "mean_tensile_surface_stress_averaged_over_directions_N_per_m": 1.5, "outer_atoms_move_out_from_slab_middle_A": [{"Ga": 0.38, "Hf": -0.05}, {"Ga": -0.02}]}, "structure": {"cell": {"a": 3.858, "c": 9.023}, "sites": [["Hf", "2a", 0, 0, 0], ["Ga", "2b", 0, 0, 0.5], ["Ga", "4d", 0, 0.5, 0.25]], "relaxed_in": "r²SCAN", "starting_structure": "a measured one from the Crystallography Open Database", "slab": {"atoms": 12, "thickness_A": 13.5, "surface_cell": {"a": 3.86, "b": 3.86, "gamma": 90.0}}}, "ground_state": {"method": "r²SCAN", "program": "dft", "energy_above_hull_meV_per_atom": 0, "magnetic_order": "none"}, "run_times": {"this_property": ["The learned potential PET-OMat, first guess at the structure, which DFT may not use (4 atoms): 7 s on 4 vCPUs (Intel Xeon).", "The learned potential PET-OMat, screening and relaxations of candidate slabs, 3 runs (at most 112 atoms): from 25 s (1 face) to 2.1 min (12 faces) on 16 vCPUs (AMD EPYC), summing to 3.0 min.", "r²SCAN relaxation in a fixed cell, 4 runs (cell with vacuum): from 88 s (12 atoms, 100 k-points, 5 steps) to 5.2 min (32 atoms, 35 k-points, 6 steps) on 16 vCPUs (AMD EPYC), summing to 14 min.", "r²SCAN single point, 4 runs: from 48 s (16 atoms, 196 k-points, cell with vacuum) to 1.7 min (28 atoms, 110 k-points, cell with vacuum) on 16 vCPUs (AMD EPYC), summing to 4.7 min.", "r²SCAN single point, 4 runs: from 72 s (4 atoms, 2,940 k-points) to 2.0 min (4 atoms, 3,080 k-points) on 4 vCPUs (AMD EPYC), summing to 6.2 min.", "Together these used 6.1 vCPU-hours.", "These runs were for 4 cuts of its faces together."]}}